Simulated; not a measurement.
{"formula": "Ba2Pd6SiSb", "space_group": "R-3m", "property": "electric field gradients and quadrupole couplings", "method": {"name": "r²SCAN", "program": "our DFT code", "known_error": "In our tests on 74 crystals, 83 quadrupole couplings of various elements lay typically 10% from the measured ones, and within 25% four times in five, though small ones can be far off."}, "notes": ["The gradients are for atoms at rest. Vzz is the tensor's principal value of largest size. A coupling is the size of eQVzz/h, for the isotope's tabulated quadrupole moment Q (Stone, IAEA, INDC(NDS)-0833, 2021).", "Spin–orbit coupling is left out, which can move the gradients at and beside Sb. In our tests it moved some heavy elements' by next to nothing, and Bi's in Bi₂Se₃ by over half.", "The gradient at Pd is what is left of large parts that cancel. In our repeats of gradients over 0.3 × 10²¹ V/m² that passed our other checks, our DFT code's and VASP's sizes differed by over a quarter at 3 of 36 sites of Pd and 12 of 55 of Pt."], "caution": "Some of these results are doubtful; see the notes after them.", "structure": {"cell": {"a": 6.904, "c": 16.595}, "sites": [["Ba", "6c", 0, 0, 0.2795], ["Pd", "18h", 0.1317, 0.8683, 0.1092], ["Si", "3a", 0, 0, 0], ["Sb", "3b", 0, 0, 0.5]], "relaxed_in": "r²SCAN", "starting_structure": "a calculated one from the Alexandria database"}, "values": {"sites": {"Ba": {"Vzz_1e21_V_per_m2": -4.87, "asymmetry": 0.0, "isotope": "137Ba", "quadrupole_coupling_size_MHz": 27.8, "highest_NQR_line_MHz": 13.9}, "Pd": {"Vzz_1e21_V_per_m2": -10.1, "asymmetry": 0.81, "isotope": "105Pd", "quadrupole_coupling_size_MHz": 161, "highest_NQR_line_MHz": 43.9}, "Si": {"Vzz_1e21_V_per_m2": -5.93, "asymmetry": 0.0}, "Sb": {"Vzz_1e21_V_per_m2": 4.47, "asymmetry": 0.0, "Vzz_axis": "along c", "isotope": "121Sb", "quadrupole_coupling_size_MHz": 58.7, "highest_NQR_line_MHz": 17.6}}}, "ground_state": {"method": "r²SCAN", "program": "our DFT code", "energy_above_hull_meV_per_atom": 55, "magnetic_order": "none"}, "notes_on_the_results": {"notes": ["By Löwdin's projections, Sb's p orbital along the axis of Vzz holds 1.24 electrons, and the two across it 1.23 each on average. These counts move charge from anions to cations, so they compare only between sites with like neighbours, and to about 0.03 electron. In our tests an imbalance of under 0.2 electron followed the gradient poorly.", "At Ba, Pd and Si, a coarser mesh of k-points may change the gradient by up to a quarter, or by 0.04 × 10²¹ V/m² where it is small.", "Where the asymmetry is near 1, Vzz's sign and axis say little."]}, "run_times": {"this_property": ["Our DFT code, r²SCAN single point with electric field gradients, 2 runs (10 atoms): 15 s (1,024 k-points) and 20 s (12×12×12 k-mesh) on 16 vCPUs (AMD EPYC).", "Our DFT code, r²SCAN single point (10 atoms, 432 k-points): 21 s on 4 vCPUs (AMD EPYC).", "Together these used 11 vCPU-minutes."]}}